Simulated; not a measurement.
{"material": "amorphous Hf₅₀La₃₉Al₁₁ oxynitride with 13% N", "nominal_atomic_percent": {"Al": 4.16, "Hf": 18.92, "La": 14.75, "N": 8.08, "O": 54.09}, "how_its_cells_were_made": "The learned potential PET-MAD-S 1.6 cooled 6 melts of about 99 atoms (starting temperature 4300 to 4500 K) at 95 to 98 K/ps, with its pressure corrected to DFT's, to 45% of their starting temperature, and then to 300 K in a few ps. VASP, in r²SCAN+rVV10 without spin, then relaxed each glass's atoms and volume at 0 K. Springs kept the hot anions from pairing. So fast a quench leaves more disorder than a real glass has, and the composition may really crystallise or unmix.", "cell": "Number 3 of 6. One cell's values scatter about the glass's.", "atoms_in_the_cell": {"Al": 4, "Hf": 19, "La": 14, "N": 8, "O": 53}, "structure": {"method": "A learned potential's quench, last relaxed in r²SCAN+rVV10 by our DFT code.", "cubic_cell_side_angstrom": 11.116, "positions_angstrom": {"Al": [[4.71, 4.18, 1.47], [1.68, 2.39, 5.14], [8.28, 10.82, 2.34], [9.45, 7.18, 5.08]], "Hf": [[1.94, 2.28, 8.12], [11.03, 1.21, 0.2], [9.23, 5.7, 1.98], [7.15, 2.79, 7.71], [3.05, 9.5, 4.37], [3.72, 6.83, 1.9], [1.82, 10.29, 9.09], [3.73, 1.34, 3.12], [3.49, 1.49, 10.87], [0.92, 7.69, 7.47], [0.91, 7.35, 10.82], [0.33, 7.7, 3.06], [7.39, 0.64, 4.88], [9.41, 9.15, 0.09], [9.01, 7.66, 8.51], [6.68, 6.08, 7.0], [9.6, 2.22, 2.91], [2.0, 10.07, 1.33], [4.14, 0.78, 6.18]], "La": [[6.84, 4.15, 3.86], [1.41, 3.91, 2.13], [3.09, 5.1, 9.3], [3.09, 5.47, 5.07], [6.88, 10.31, 8.01], [10.14, 4.44, 9.53], [5.4, 9.72, 0.35], [6.68, 5.9, 10.65], [6.36, 7.96, 3.83], [10.12, 4.06, 5.57], [4.21, 8.16, 7.52], [11.07, 10.69, 5.02], [9.94, 0.8, 8.11], [7.42, 2.23, 11.1]], "N": [[9.06, 4.12, 3.24], [1.28, 9.52, 3.16], [10.51, 7.53, 1.24], [10.72, 2.84, 1.29], [10.87, 7.04, 9.19], [3.46, 2.82, 9.41], [1.05, 1.01, 9.51], [2.65, 0.5, 4.69]], "O": [[9.69, 2.03, 10.08], [4.67, 9.89, 5.73], [1.87, 6.28, 2.96], [1.34, 5.45, 11.09], [1.2, 4.21, 5.36], [1.04, 3.98, 8.44], [5.19, 6.77, 5.79], [0.45, 9.73, 7.64], [5.36, 9.17, 9.27], [2.78, 3.0, 3.79], [9.83, 11.01, 1.17], [8.24, 5.8, 8.41], [7.76, 1.43, 2.21], [6.46, 4.18, 6.35], [1.82, 1.01, 1.22], [4.18, 5.44, 0.37], [6.38, 3.91, 1.33], [0.58, 1.64, 6.55], [5.38, 0.97, 0.02], [7.74, 9.72, 1.04], [3.98, 7.86, 3.65], [8.23, 2.41, 4.92], [5.35, 1.47, 4.21], [7.06, 10.17, 3.58], [7.57, 1.16, 8.88], [5.29, 6.23, 8.53], [9.97, 8.64, 4.27], [9.11, 9.73, 9.24], [8.55, 10.96, 6.32], [7.53, 6.37, 2.48], [9.3, 0.25, 3.75], [10.41, 6.17, 3.96], [3.7, 2.75, 1.41], [3.15, 0.05, 7.8], [7.39, 8.1, 7.27], [0.55, 9.65, 10.9], [2.2, 8.19, 9.11], [3.79, 10.48, 2.36], [3.13, 2.55, 6.41], [9.1, 3.13, 7.57], [8.23, 7.66, 10.42], [7.91, 6.34, 5.22], [10.21, 7.15, 6.65], [1.99, 8.52, 5.76], [0.16, 2.19, 4.06], [5.44, 7.68, 1.45], [8.76, 4.92, 0.21], [6.72, 3.72, 9.37], [2.58, 8.12, 0.83], [4.49, 5.12, 2.97], [2.46, 6.34, 7.22], [6.13, 1.16, 6.64], [3.17, 10.54, 10.67]]}}, "density": {"method": "The volume that VASP's r²SCAN+rVV10 gave after the learned potential's quench.", "known_error": "It was 4% from the measured density (root mean square) in 45 oxide glasses and dense films.", "g_per_cm3": 7.74}, "thermal_conductivity": {"method": "Calculated by the harmonic theory of Allen and Feldman, in r²SCAN+rVV10 without spin, by our plane-wave PAW DFT code. That relaxed the cell's atoms again at its volume, to 0.003 eV/Å, and found its force constants by perturbation theory, at 500 eV and Γ. They were interpolated to 4×4×4 wavevectors, with the long-ranged forces of the Born charges. A mode's diffusivity sums its couplings to the others by the heat flux, and we gave that sum's delta function a Gaussian's standard deviation of 1 meV, which is four spacings of the lower half of the modes. The modes have Bose–Einstein statistics, and the structure is frozen at every temperature. Anharmonicity, the long free paths of sound waves, any electrons' heat and a film's interfaces are left out.", "known_error": "It usually reads low, and it failed its check on films. For about 55 bulk oxide glasses at room temperature, it gave a median 0.8 of the measured value, and 0.65 to 1.1 for eight in ten. About a quarter of those were measured as diffusivities, which we multiplied by our own heat capacities. For 19 oxide and nitride films the median was 0.8 too, but that range was 0.5 to 1.6, and it predicted the changes between one laboratory's films no better than assuming none. In–Zn and In–Ga–Zn oxides read 0.45 to 0.75, and no oxide of Hf or Zr could be checked. Other temperatures are nearly unchecked, and the cold values can be much lower still, as Si₃N₄'s was at 100 K.", "at_300_k_w_per_m_k": 0.74, "along_x_y_and_z_at_300_k_w_per_m_k": [0.718, 0.717, 0.786], "by_temperature_w_per_m_k": {"100 K": 0.392, "150 K": 0.524, "200 K": 0.621, "250 K": 0.691, "300 K": 0.74, "400 K": 0.801, "500 K": 0.834, "600 K": 0.854}}, "dielectric_response": {"method": "Perturbation theory in r²SCAN+rVV10 by our DFT code, on a shifted 2×2×2 mesh, with the ions' part from the harmonic modes at Γ. One soft mode can dominate that part in a cell.", "known_error": "These weren't themselves checked against measurements. In 356 oxide cells both constants were a median 2% above those of a method in VASP, whose static constant erred by about 25% against measured oxides. That one was 1.6 to 1.8 times too high for five of nine films with much La or Zr, and only 0.4 to 0.6 of the four highest measured constants, those of Nb₂O₅, SrTa₂O₆, LaLuO₃ and a bismuth borate.", "electronic_dielectric_constant": 4.51, "static_dielectric_constant": 24.5, "mean_born_charges_e": {"Al": 2.84, "Hf": 4.59, "La": 4.26, "N": -3.07, "O": -2.52}}, "run_times": ["r²SCAN+rVV10 relaxation, perturbation theory with a field and Allen–Feldman sums in our DFT code (98 atoms): 917 s on 16 vCPUs (AMD EPYC)."]}